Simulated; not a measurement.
{"formula": "Y3GaS6", "space_group": "Cmc2_1", "property": "point defect", "of": {"defect": "Mg on Y's site", "site": ["Y", "8b", 0.185, 0.4002, 0.0875]}, "method": {"name": "HSE06 supercell at one k-point, with the atoms held where r²SCAN left them after a search in PBEsol, and corrected for its size", "program": "VASP 6.6.1, with our DFT code for the band gap and the permittivities, and pydefect 0.10.1 for the correction", "known_error": "Only two deep acceptors' levels were checked, which were 0.06 and 0.13 eV deeper than measured."}, "notes": ["Charges from +1 to −1 were calculated, in a supercell of 60 atoms whose images lie 10.7 Å apart. There, at one mean-value k-point, away from Γ, VASP relaxed eleven defect structures with PBEsol, and then, with r²SCAN, the best at each charge that the defect held. A relaxation stops, often at its first step in the second functional, once it is predicted to gain under 4 meV more in the first or 8 meV in the second, and that gain is counted. One that runs out of steps may have up to 50 meV left. The size correction (after Kumagai and Oba) uses a static permittivity of 12.3 to 13.3 by axis. Of two sites it is on the one that is lowest at a charge of −1, by 0.45 eV in PBEsol. Its other charges were started only there, and on another site its levels may differ.", "This Mg has no valence electron left to give once the defect's charge is −1, so at +1 the further holes are on the host's atoms. Only the nearest neighbours are listed, so longer bonds may be left out.", "The remaining notes are on the crystal's structure and ground state.", "The gap in r²SCAN is typically 20 to 30% too narrow, by our tests."], "caution": "Some of these results are doubtful; see the notes after them.", "structure": {"cell": {"a": 10.694, "b": 13.287, "c": 6.451}, "sites": [["Y", "4a", 0, 0.0984, 0], ["Y", "8b", 0.185, 0.4002, 0.0875], ["Ga", "4a", 0, 0.2996, 0.6251], ["S", "4a", 0, 0.2832, 0.2758], ["S", "4a", 0, 0.459, 0.7691], ["S", "8b", 0.1626, 0.03, 0.2928], ["S", "8b", 0.1647, 0.2331, 0.8025]], "relaxed_in": "r²SCAN", "starting_structure": "a calculated one from the Materials Project"}, "values": {"host_band_gap_eV": 3.1, "stable_charges": [1, -1], "transition_levels": [{"charges": "+1/-1", "above_valence_band_eV": 1.1, "below_conduction_band_eV": 1.99}]}, "ground_state": {"method": "r²SCAN", "program": "our DFT code", "energy_above_hull_meV_per_atom": 0, "magnetic_order": "none"}, "notes_on_the_results": {"notes": ["VASP then ran HSE06 on four of the defect's structures and on the perfect cell, with the atoms held. Those are the states that were stable in r²SCAN or might become so, and the hybrid hasn't tested any other charge. The valence-band top is the perfect cell's highest level, moved by r²SCAN's step from its k-point to the true top, and the gap of 3.1 eV is HSE06's by our DFT code.", "As the Fermi level rises through the gap, the defect's charge goes from +1 to −1. (+1/−1) lies 1.10 eV above the valence-band top and 1.99 eV below the conduction-band bottom. It takes more than one electron at once (negative U), and there the charge 0 lies 0.41 eV higher.", "Counting from the valence-band top, the study from r²SCAN's energies, in the same gap, has (+1/−1) at 1.04 eV.", "At a charge of −1, it has 5 S at 2.51 to 2.69 Å, where Y had 7 S at 2.67 to 2.96 Å (of which 2 S are now 3.33 to 3.56 Å away), and lies 0.5 Å off the site. At a charge of +1, it has 4 S at 2.42 to 2.45 Å, where Y had 7 S at 2.67 to 2.96 Å (of which 3 S are now 3.20 to 3.62 Å away), and lies 0.8 Å off the site, and one S atom has moved 1.1 Å towards the defect's site, and two S have formed a bond of 2.10 Å.", "HSE06 often makes so wide a gap too narrow, by a few tenths of an eV or, in the widest, by over 2 eV, so levels may lie further from one edge or both than is given, and one just inside the true gap may be missed."]}, "run_times": {"this_property": ["Our DFT code, r²SCAN single point (20 atoms, 24 k-points): 18 s on 4 vCPUs (AMD EPYC).", "Our DFT code, HSE06 single point with band energies (20 atoms, 36 k-points, bands at 3 k-points): 2.4 min on 32 vCPUs (AMD EPYC).", "Our DFT code, r²SCAN single point with band energies (20 atoms, 54 k-points, bands at 4 k-points): 39 s on 4 vCPUs (AMD EPYC).", "Our DFT code, r²SCAN DFPT Γ-point phonons, permittivity and Born charges with their ground state (20 atoms, 48 k-points, further k-points of its own for the field's response): 91 s on 16 vCPUs (AMD EPYC).", "pydefect, finite-size charge corrections, 19 runs: 2 to 5 s each on 4 vCPUs (AMD EPYC), summing to 50 s.", "Its runs, timed or not, include those on the perfect crystal, and the semilocal search for the defect's structures."]}}